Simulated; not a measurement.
{"formula": "SrLa2Fe2O7", "space_group": "I4mm", "property": "surface energy and band edges", "of": {"face": "(1 0 2)", "terminations": ["half a plane of Sr, with FeO2 at 0.22 Å beneath it as cut", "half a plane of Sr, with O at 0.14 Å beneath it as cut"]}, "method": {"name": "r²SCAN+U (U = 2.5 eV on Fe) on a slab, with HSE06 for the band edges that are marked so", "program": "dft"}, "notes": ["The cut leaves half of one plane on each side, and a face that ends in a whole plane can have very different values.", "The slab's two sides differ, so its energy and stress are their means, and any pair of numbers is in the order of the terminations.", "With a U, the d or f electrons at a face may have several states, and no other was sought.", "The slab is bare and stoichiometric. A learned potential (PET-OMat) chose its cut and starting positions, from which r²SCAN+U relaxed it, with its middle held.", "The remaining notes are on the crystal's structure and ground state.", "In our tests on oxides, the gap in r²SCAN with a U missed measured ones by 0.5 eV on average, and was about as often too wide as too narrow.", "r²SCAN+U can choose the wrong magnetic order, or give one to a crystal that really has none."], "caution": "Some of these results are doubtful; see the notes after them.", "values": {"mean_surface_energy_J_per_m2": null, "ionisation_energy_eV": null, "electron_affinity_eV": null}, "structure": {"cell": {"a": 3.905, "c": 20.406}, "sites": [["Sr", "2a", 0, 0, 0], ["La", "2a", 0, 0, 0.177], ["La", "2a", 0, 0, 0.3654], ["Fe", "2a", 0, 0, 0.5821], ["Fe", "2a", 0, 0, 0.7787], ["O", "2a", 0, 0, 0.4805], ["O", "2a", 0, 0, 0.683], ["O", "2a", 0, 0, 0.882], ["O", "4b", 0, 0.5, 0.0903], ["O", "4b", 0, 0.5, 0.2815]], "relaxed_in": "r²SCAN+U (U = 2.5 eV on Fe)", "starting_structure": "a calculated one from the Materials Project", "slab": {"atoms": 216, "thickness_A": 16.4, "surface_cell": {"a": 7.81, "b": 21.85, "gamma": 90.0}}}, "ground_state": {"method": "r²SCAN+U", "program": "dft", "energy_above_hull_meV_per_atom": 31, "magnetic_order": "antiferromagnetic"}, "notes_on_the_results": {"notes": ["The slab, or the cell that it's set against, may not have kept the crystal's state of spins and orbitals, since the slab has under a quarter of that cell's gap. So its figures are unreliable, and none is given as a value.", "The cut breaks 18.8 La–O (2.60 to 2.89 Å), 8.8 Sr–O (2.41 to 2.79 Å) and 7.0 Fe–O (1.95 to 2.07 Å) bonds per nm², for the two new faces together."], "on_the_method": {"known_error": "None applies, since it gives no value."}}, "run_times": {"this_property": ["The learned potential PET-OMat, first guess at the structure, which DFT may not use (24 atoms): 8 s on 4 vCPUs (Intel Xeon).", "The learned potential PET-OMat, screening and relaxations of candidate slabs, 10 runs: from 8 s (at most 96 atoms) to 9.6 min (at most 96 atoms, 9 faces) on 16 vCPUs, summing to 36 min.", "r²SCAN+U single point, 11 runs (spin-polarised, cell with vacuum): from 8.6 min (216 atoms, 8 k-points) to 2.2 h (192 atoms, 28 k-points) on 32 vCPUs (Intel Xeon), summing to 8.9 h.", "r²SCAN+U single point, 3 runs (24 atoms, spin-polarised): from 78 s (40 k-points) to 1.7 min (42 k-points) on 4 vCPUs (Intel Xeon), summing to 4.5 min.", "r²SCAN+U single point, 22 runs (spin-polarised): from 28 s (24 atoms, 66 k-points) to 28 min (192 atoms, 6 k-points, cell with vacuum) on 16 vCPUs (Intel Xeon), summing to 3.5 h.", "r²SCAN+U relaxation in a fixed cell, 5 runs (spin-polarised, cell with vacuum): from 5.7 min (72 atoms, 6 k-points, 8 steps) to 43 min (216 atoms, 3 k-points, 8 steps) on 16 vCPUs (Intel Xeon), summing to 96 min.", "r²SCAN+U relaxation in a fixed cell (216 atoms, 6 k-points, spin-polarised, cell with vacuum, 9 steps): 23 min on 32 vCPUs (Intel Xeon).", "r²SCAN+U single point with band energies, 2 runs (216 atoms, 8 k-points, bands at 11 k-points, spin-polarised, cell with vacuum): 25 to 33 min each on 32 vCPUs (Intel Xeon).", "r²SCAN+U single point with band energies (24 atoms, 20 k-points, bands at 1 k-point, spin-polarised): 40 s on 4 vCPUs (Intel Xeon).", "r²SCAN+U single point with band energies (120 atoms, 12 k-points, bands at 22 k-points, spin-polarised, cell with vacuum): 15 min on 16 vCPUs (Intel Xeon).", "HSE06 single point with band energies (24 atoms, 20 k-points, bands at 7 k-points, spin-polarised): 2.5 min on 16 vCPUs (Intel Xeon).", "HSE06 single point, 2 runs (144 atoms, 3 k-points, spin-polarised, cell with vacuum): 16 to 19 min each on 32 vCPUs (Intel Xeon).", "HSE06 single point (72 atoms, 6 k-points, spin-polarised, cell with vacuum): 18 min on 16 vCPUs (Intel Xeon).", "r²SCAN+U single point, out of memory (264 atoms, 20 k-points, spin-polarised, cell with vacuum): 16 s on 32 vCPUs (Intel Xeon).", "Together these used 449 vCPU-hours.", "These runs were for 9 cuts of its faces together."]}}